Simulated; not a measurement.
{"formula": "K3Cr2Br9", "space_group": "P6_3/m", "property": "magnetic ground state among collinear orders", "method": {"name": "r²SCAN+U+rVV10 (U = 1 eV on Cr)", "program": "dft", "known_error": "On oxides and halides with a U in our tests, it told rightly whether a magnet has a net moment or is an antiferromagnet in 158 of 184, missed measured ordered moments by 0.3 μB on average, and gave an order to 10 of 11 that really have none. Its competing phases and elements may have used any of our builds. Put on one zero, their energies agreed within 0.13 meV per atom in nine of ten, but about one magnetic run in fifty ended in another state."}, "notes": ["The moments are spins alone, and a site's is that within a sphere whose radius is about 0.4 of its atom's shortest bond.", "In our tests on five chlorides and bromides, the gap in r²SCAN with a U was up to 1.5 eV too narrow."], "caution": "Some of these results are doubtful; see the notes after them.", "structure": {"cell": {"a": 7.231, "c": 18.317}, "sites": [["K", "2a", 0, 0, 0.25], ["K", "4f", "1/3", "2/3", 0.0608], ["Cr", "4f", "1/3", "2/3", 0.6612], ["Br", "6h", 0.4748, 0.015, 0.25], ["Br", "12i", 0.1326, 0.3409, 0.5885]], "relaxed_in": "r²SCAN+U+rVV10 (U = 1 eV on Cr)", "starting_structure": "a guess, made by putting other elements into another crystal's structure, and relaxing or resizing it with learned potentials"}, "values": {"magnetic_order": "antiferromagnetic", "kind_of_order_is_decided_in_this_method": true, "net_moment_μB_per_formula_unit": 0.0, "site_moments_μB": {"Cr": [2.85, -2.85]}, "list_of_orders": [{"order": "the ground state's order (spins opposed in all of the Cr–Cr pairs at 3.28 Å and 2/3 at 7.23 Å)", "energy_meV_per_magnetic_atom": -1.8}, {"order": "spins opposed in none of the Cr–Cr pairs at 3.28 Å and 2/3 at 7.23 Å", "energy_meV_per_magnetic_atom": -1.5}, {"order": "spins opposed in all of the Cr–Cr pairs at 3.28 Å and 5/9 at 7.23 Å", "energy_meV_per_magnetic_atom": -1.4}, {"order": "spins opposed in none of the Cr–Cr pairs at 3.28 Å and 1/3 at 7.23 Å", "energy_meV_per_magnetic_atom": -1.1}, {"order": "parallel spins", "energy_meV_per_magnetic_atom": 0}]}, "ground_state": {"method": "r²SCAN+U+rVV10", "program": "dft", "energy_above_hull_meV_per_atom": 0}, "notes_on_the_results": {"notes": ["By their coarse meshes of k-points, the list's energies can be several meV off.", "Spins are opposed in all of the Cr–Cr pairs at 3.25 Å. The spins form alternating (102) layers, 1.6 to 1.8 Å apart.", "This is the lowest state found from ten collinear starts. The list's distances and energies, per Cr, are from rougher runs with fewer k-points, on the structure relaxed from parallel spins. With the two compared states relaxed and with the full k-points, this state lies 2.5 meV per Cr below parallel spins. The list leaves out further states, from −1.1 up.", "In its magnetic order, a distortion shifts atoms by up to 0.01 Å, which is averaged out in the structure that is given."]}}